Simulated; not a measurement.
{"formula": "Sn3As2Te2S4", "space_group": "R-3m", "property": "Mössbauer parameters", "of": {"nucleus": "119Sn"}, "method": {"name": "r²SCAN+rVV10", "program": "dft", "known_error": "In our tests its isomer shifts missed 27 measured ones by 0.12 mm/s on average, and its splittings were typically a quarter off, and too large for tin(II)."}, "notes": ["The parameters are for atoms at rest. Velocities are for the γ ray of 23.87 keV. The splitting has the sign of eQVzz, for the excited level's tabulated quadrupole moment Q of −132 mb (Stone, IAEA, INDC(NDS)-0833, 2021). A site's number counts its element's sites in the structure's order.", "The isomer shift is against CaSnO₃ or SnO₂, from the density at the nucleus by a straight line that is fitted to the measured shifts of 27 sites. How well it ranks similar crystals hasn't been tested.", "Spin–orbit coupling is left out, which can move the gradients at and beside Sn and Te. In our tests it moved some heavy elements' by next to nothing, and Bi's in Bi₂Se₃ by over half.", "The remaining notes are on the crystal's structure and ground state.", "The ground state's two gaps alone don't show whether spin–orbit coupling has inverted the bands."], "caution": "The crystal's structure or ground state is in some doubt; see the notes after the results.", "values": {"sites": {"Sn1": {"isomer_shift_mm_per_s": 3.77, "quadrupole_splitting_mm_per_s": 0.03, "Vzz_1e21_V_per_m2": -0.39, "asymmetry": 0, "Vzz_axis": "along c"}, "Sn2": {"isomer_shift_mm_per_s": 3.68, "quadrupole_splitting_mm_per_s": 0.0, "Vzz_1e21_V_per_m2": -0.051, "asymmetry": 0, "Vzz_axis": "along c"}}, "mean_isomer_shift_mm_per_s": 3.71}, "structure": {"cell": {"a": 3.999, "c": 59.01}, "sites": [["Sn", "3a", 0, 0, 0], ["Sn", "6c", 0, 0, 0.2751], ["As", "6c", 0, 0, 0.4461], ["Te", "6c", 0, 0, 0.1939], ["S", "6c", 0, 0, 0.0856], ["S", "6c", 0, 0, 0.3622]], "relaxed_in": "r²SCAN+rVV10", "starting_structure": "a calculated one, made by putting other elements into a structure from the Materials Project or the Crystallography Open Database and relaxing it with the learned potential PET-OMat"}, "ground_state": {"method": "r²SCAN+rVV10", "program": "dft", "energy_above_hull_meV_per_atom": 87, "magnetic_order": "none"}, "notes_on_the_results": {"notes": ["By Löwdin's projections, Sn1's valence shell holds 1.87 s and 1.68 p electrons, of which the p orbital along the axis of Vzz holds 0.56 electrons, and the two across it 0.56 each on average; Sn2's valence shell holds 1.85 s and 1.69 p electrons, of which the p orbital along the axis of Vzz holds 0.57 electrons, and the two across it 0.56 each on average. These counts move charge from anions to cations, so they compare only between sites with like neighbours, and to about 0.03 electron. In our tests an imbalance of under 0.2 electron followed the gradient poorly. In a few test crystals an s electron was worth about +3.6 mm/s of shift, and a p electron −0.4.", "The remaining notes are on the crystal's structure and ground state.", "In r²SCAN+rVV10, a gap as narrow as this crystal's is often half the real one, or less."]}, "run_times": {"this_property": ["r²SCAN+rVV10 single point with electric field gradients (11 atoms, 196 k-points): 19 s on 4 vCPUs (AMD EPYC).", "r²SCAN+rVV10 single point (11 atoms, 196 k-points): 21 s on 4 vCPUs (AMD EPYC).", "Together these used 2.7 vCPU-minutes."]}}